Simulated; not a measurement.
{"formula": "Sr6TeSe3S2", "space_group": "C2/m", "property": "band gap", "method": {"name": "HSE06, without phonons or spin–orbit coupling, but for the values that name the coupling", "program": "dft", "known_error": "In our tests on 150 semiconductors to which it gave 1 to 4 eV, HSE06 missed the measured gap by 0.3 eV on average, and was up to about 1 eV too narrow in ionic ones."}, "notes": ["The change that spin–orbit coupling makes to the gap is from HSE06 made self-consistent with it.", "In our tests on 16 gaps under 4 eV, HSE06 with the coupling was 0.2 eV narrower than measured on average, and it can be 1 eV narrower in an ionic crystal.", "Coordinates of k are in the reciprocal axes of the conventional cell."], "values": {"band_gap_eV": 2.77, "gap_type": "indirect", "valence_top_at": "Γ", "conduction_bottom_at": "zone-boundary point k = (1, 0, 0)", "least_direct_gap_eV": 2.88, "least_direct_gap_at": "zone-boundary point k = (1, 0, 0)", "band_gap_with_spin_orbit_eV": 2.61, "least_direct_gap_with_spin_orbit_eV": 2.73}, "structure": {"cell": {"a": 19.232, "b": 4.412, "c": 8.846, "beta": 103.22}, "sites": [["Sr", "4i", 0.1696, 0, 0.5786], ["Sr", "4i", 0.1718, 0, 0.0929], ["Sr", "4i", 0.4969, 0, 0.736], ["Te", "2a", 0, 0, 0], ["Se", "2c", 0, 0, 0.5], ["Se", "4i", 0.3346, 0, 0.1693], ["S", "4i", 0.3317, 0, 0.663]], "relaxed_in": "r²SCAN+rVV10", "starting_structure": "a calculated one from the Alexandria database"}, "ground_state": {"method": "r²SCAN+rVV10", "program": "dft", "energy_above_hull_meV_per_atom": 30, "band_gap_eV": 2.32, "band_gap_with_spin_orbit_eV": 2.18, "magnetic_order": "none"}, "run_times": {"this_property": ["HSE06 single point with band energies, 2 runs (12 atoms): 24 s (15 k-points, bands at 1 k-point) and 35 s (30 k-points, bands at 4 k-points) on 16 vCPUs (AMD EPYC).", "HSE06+SOC single point with band energies (12 atoms, 15 k-points, bands at 1 k-point): 80 s on 32 vCPUs (AMD EPYC).", "Together these used 58 vCPU-minutes."]}}